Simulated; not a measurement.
{"formula": "Ba4Te3Se", "space_group": "Cmmm", "property": "Seebeck coefficient against doping and temperature", "of": {"carriers": "holes"}, "method": {"name": "Boltzmann equation at a constant relaxation time, on HSE06's bands with spin–orbit coupling, as our own script fitted them to its levels and r²SCAN's", "program": "The DFT code and BoltzTraP2 26.3.1", "known_error": "In our only tests with gaps over 1 eV in r²SCAN, on three oxides and TiCoSb, whose gaps reach 2.2 eV, it fell short of all 14 measured coefficients, typically by a third."}, "notes": ["BoltzTraP2 interpolated the bands from 225 k-points that symmetry leaves distinct, and misses further points near the edges by about 1 meV.", "Each mass is that of one parabolic band with as many holes and the same conductivity or Seebeck coefficient.", "The values without an axis are for grains of all orientations side by side.", "While one sign of carrier conducts, the coefficient depends on how the relaxation time changes with energy, and not on its length. The second set of values has scattering in proportion to the density of states, which in doped crystals missed measurements by more, nearly always falling short, and sometimes had the wrong sign.", "The highest power factor is sought among the dopings of 10¹⁷ to 10²¹ per cm³ that give the coefficient the carriers' own sign, and leave the Fermi level within 0.5 eV of the gap.", "Doping only moves the Fermi level in the static crystal's bands, which is crude at 10²¹ per cm³. Phonon drag and polarons are left out, and whether the crystal can be so doped or so heated isn't calculated.", "The remaining notes are on the crystal's structure and ground state.", "The gap in r²SCAN+rVV10 is typically 20 to 30% too narrow, by our tests.", "With spin–orbit coupling a gap in r²SCAN+rVV10 is usually too narrow, so it needn't be nearer the real one than the gap without."], "structure": {"cell": {"a": 9.788, "b": 13.833, "c": 4.888}, "sites": [["Ba", "4g", 0.2403, 0, 0], ["Ba", "4j", 0, 0.2448, 0.5], ["Te", "2c", 0.5, 0, 0.5], ["Te", "4e", 0.25, 0.25, 0], ["Se", "2d", 0, 0, 0.5]], "relaxed_in": "r²SCAN+rVV10", "starting_structure": "a calculated one from the Alexandria database"}, "values": {"net_doping_per_cm3": [1e+18, 1e+19, 1e+20, 1e+21], "seebeck_coefficient_microvolt_per_K": {"300 K": [476, 285, 122, 40], "600 K": [585, 388, 203, 79], "900 K": [651, 453, 262, 110]}, "seebeck_coefficient_with_scattering_by_density_of_states_microvolt_per_K": {"300 K": [381, 200, 72, -5], "600 K": [501, 307, 132, 7], "900 K": [565, 368, 180, 29]}, "seebeck_coefficient_by_axis_microvolt_per_K": {"a": {"300 K": [484, 290, 121, 37], "600 K": [585, 388, 202, 72], "900 K": [647, 449, 258, 102]}, "b": {"300 K": [480, 288, 122, 38], "600 K": [586, 389, 204, 76], "900 K": [650, 452, 261, 105]}, "c": {"300 K": [467, 278, 121, 43], "600 K": [583, 387, 204, 87], "900 K": [655, 458, 268, 120]}}, "conductivity_over_relaxation_time_1e18_per_ohm_m_s": {"300 K": [0.047, 0.46, 4.4, 32], "600 K": [0.042, 0.42, 4.0, 30], "900 K": [0.037, 0.37, 3.5, 27]}, "conductivity_over_relaxation_time_by_axis_1e18_per_ohm_m_s": {"a": {"300 K": [0.044, 0.44, 4.4, 31], "600 K": [0.041, 0.41, 4.0, 29], "900 K": [0.035, 0.35, 3.4, 25]}, "b": {"300 K": [0.045, 0.45, 4.4, 32], "600 K": [0.041, 0.41, 4.0, 30], "900 K": [0.036, 0.36, 3.5, 26]}, "c": {"300 K": [0.051, 0.49, 4.5, 34], "600 K": [0.044, 0.44, 4.2, 32], "900 K": [0.039, 0.38, 3.7, 30]}}, "fermi_level_below_the_valence_band_top_eV": {"300 K": [-0.07, 0.0, 0.09, 0.31], "600 K": [-0.21, -0.09, 0.05, 0.29], "900 K": [-0.38, -0.2, -0.01, 0.25]}, "conductivity_mass_in_electron_masses": {"300 K": [0.6, 0.61, 0.64, 0.87], "600 K": [0.67, 0.67, 0.7, 0.93], "900 K": [0.77, 0.77, 0.8, 1.0]}, "seebeck_mass_in_electron_masses": {"300 K": [0.88, 0.9, 0.99, 1.3], "600 K": [1.0, 1.0, 1.1, 1.4], "900 K": [1.1, 1.1, 1.2, 1.3]}, "highest_power_factor_over_relaxation_time_1e10_W_per_m_K2_s": {"300 K": 6.5, "600 K": 20, "900 K": 34}, "doping_at_that_power_factor_per_cm3": {"300 K": 1e+20, "600 K": 4e+20, "900 K": 6e+20}, "seebeck_coefficient_at_that_power_factor_microvolt_per_K": {"300 K": 124, "600 K": 117, "900 K": 142}, "gap_of_these_bands_eV": 2.07}, "ground_state": {"method": "r²SCAN+rVV10", "program": "dft", "energy_above_hull_meV_per_atom": 15, "magnetic_order": "none"}, "notes_on_the_results": {"notes": ["The bands are r²SCAN's, corrected by a fit to HSE06's own levels at 40 k-points. Near the edges the fit misses a point that is left out of it by about 2 meV, on average.", "The bands have a gap of 2.07 eV, against a gap of 1.74 eV in r²SCAN with spin–orbit coupling.", "Within 0.3 eV of their top, the valence bands have maxima at Γ (one valley) and at Γ (one valley, 0.03 eV lower)."]}, "run_times": {"this_property": ["r²SCAN single point, 2 runs (8 atoms): 8 s (32 k-points) and 12 s (120 k-points) on 4 vCPUs (AMD EPYC).", "r²SCAN single point with band energies, 2 runs (8 atoms, 32 k-points): 11 s (bands at 18 k-points) and 16 s (bands at 45 k-points) on 4 vCPUs (AMD EPYC).", "r²SCAN+SOC single point with band energies, 4 runs (8 atoms, 32 k-points): from 11 s (bands at 6 k-points) to 40 s (bands at 102 k-points) on 16 vCPUs (AMD EPYC), summing to 1.8 min.", "Gaussian-process model of a hybrid's correction to the bands, 3 runs: 1 s each on 4 vCPUs (Intel Xeon), summing to 3 s.", "HSE06+SOC single point with band energies, 2 runs (8 atoms, 12 k-points, light settings): 90 s (bands at 15 k-points) and 1.7 min (bands at 19 k-points) on 16 vCPUs (AMD EPYC).", "BoltzTraP2, band interpolation and Boltzmann transport (8 atoms, 8 bands, 225 irreducible k-points): 3 s on 4 vCPUs (Intel Xeon).", "BoltzTraP2, band interpolation and search for valleys (8 atoms, 8 bands, 225 irreducible k-points): 2 s on 4 vCPUs (Intel Xeon).", "Together these used 83 vCPU-minutes."]}}